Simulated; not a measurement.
{"formula": "Ge3As2Te6", "space_group": "R-3m", "property": "refractive index and optical absorption", "method": {"name": "r²SCAN+rVV10 by independent particles, moved to HSE06's gap, without excitons, local fields, phonons or spin–orbit coupling", "program": "dft", "known_error": "In our test on PbTe, whose gap spin–orbit coupling nearly closes, this method falsely made it a solar cell of 28% efficiency."}, "notes": ["Local fields would lower the index and the absorption most for light polarised perpendicular to its layers. In our tests on four layered semiconductors, that index less the one within the layers was 0.2 to 0.6 too high, so a large birefringence may be half the real one, and a small one many times too small or of the wrong sign. If p, d or f levels of Te form a band edge, spin–orbit coupling mixes them, which can shrink the spread between polarisations.", "Coordinates of k are in the reciprocal axes of the conventional cell.", "The remaining notes are on the crystal's structure and ground state.", "The ground state's two gaps alone don't show whether spin–orbit coupling has inverted the bands.", "With spin–orbit coupling a gap in r²SCAN+rVV10 is usually too narrow, unless the bands are inverted, so it needn't be nearer the real one than the gap without."], "caution": "Some of these results are doubtful; see the notes after them.", "structure": {"cell": {"a": 4.131, "c": 60.533}, "sites": [["Ge", "3a", 0, 0, 0], ["Ge", "6c", 0, 0, 0.2755], ["As", "6c", 0, 0, 0.4498], ["Te", "6c", 0, 0, 0.0859], ["Te", "6c", 0, 0, 0.1916], ["Te", "6c", 0, 0, 0.362]], "relaxed_in": "r²SCAN+rVV10", "starting_structure": "a calculated one from the Materials Project"}, "values": {"refractive_index_at_long_wavelengths": 8.04, "electronic_permittivity": 64.7, "refractive_index_at_589_nm": 4.45, "refractive_index_at_589_nm_by_polarisation": {"across c": 4.44, "along c": 4.49}, "birefringence_at_long_wavelengths": 0.722, "birefringence_at_589_nm": 0.047, "abbe_number": null, "onset_of_direct_absorption_at_1_per_μm_eV": 0.55, "onset_above_band_gap_eV": 0.15, "onset_of_direct_absorption_at_10_per_μm_eV": 0.8, "direct_absorption_at_589_nm_per_μm": 140, "efficiency_of_an_ideal_solar_cell_0.5_μm_thick_by_direct_absorption_percent": 9.5}, "ground_state": {"method": "r²SCAN+rVV10", "program": "dft", "energy_above_hull_meV_per_atom": 33, "magnetic_order": "none"}, "notes_on_the_results": {"notes": ["Spin–orbit coupling takes much of HSE06's least direct gap, so this spectrum, which lacks it, may be far from the real one.", "Every transition is moved up by 0.22 eV, which makes the least direct gap 0.51 eV, as in HSE06. The band gap in HSE06 is 0.40 eV, and without phonons nothing is absorbed between the two.", "The transition across r²SCAN+rVV10's least direct gap, at the zone-boundary point k = (0, 0, 1.5), is allowed: its Kane energy 2|p|²/m is 4.2 eV, as a mean over polarisations (6.4 across c and 0.00 along c). That is summed over the 2 transitions within about 0.03 eV of the lowest.", "Some polarisation reaches 1 per μm at 0.54 eV, and at 0.67 eV all of them do, a spread of 0.13 eV. By axis, it is first reached at 0.54 eV across c and 0.67 eV along c.", "Up to 8 eV, the mean ε₂, smoothed, has a peak of 120 at 1.4 eV.", "Light of 589 nm lies above the direct gap, so the index there is the real part of a complex one, which we haven't tested and which can change fast with the wavelength. The mean index doesn't rise from 656 nm to 486, where it is 4.99 and 2.49, so it has no Abbe number.", "Sunlight (AM1.5G) offers 66.9 mA/cm² above the band gap of 0.40 eV, of which a film 500 nm thick on a mirror, with no reflection at its front, absorbs 65.0. With only the radiative loss of a perfect absorber with that gap, a film's efficiency would be 9.5%.", "Spin–orbit coupling, which is left out, narrows the least direct gap by 0.25 eV, and may move the onsets by as much. A solar cell's efficiency could be far from this one.", "Spin–orbit coupling may invert these bands, which would make this spectrum's edge false.", "The onsets share the error of HSE06's gap. In our tests on 27 semiconductors to which it gave under 1 eV, HSE06 missed the measured gap by 0.2 eV on average.", "The remaining notes are on the crystal's structure and ground state.", "In r²SCAN+rVV10, a gap as narrow as this crystal's is often half the real one, or less."]}, "run_times": {"this_property": ["HSE06 single point with band energies, 2 runs (11 atoms, 49 k-points): 64 s (bands at 3 k-points) and 2.0 min (bands at 8 k-points) on 16 vCPUs (AMD EPYC).", "r²SCAN+rVV10 single point with independent-particle optics, 2 runs (11 atoms, 169 k-points): 36 s (1 k-point for the optics, 15 empty bands) and 11 min (54 empty bands) on 4 vCPUs (AMD EPYC).", "Together these used 96 vCPU-minutes."]}}